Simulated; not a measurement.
{"material": "amorphous Ga₂₄Se₇₆", "family": "selector and phase-change alloys", "design": {"base": "Se", "second": "Ga", "second_percent": 24, "third": null, "third_percent": 0, "fourth": null, "fourth_percent": 0}, "nominal_atomic_percent": {"Ga": 24.0, "Se": 76.0}, "method": "One cell of this glass, which learned potentials quenched from the melt and DFT then relaxed. One cell's values scatter about the glass's. The melts were cooled under a load, which was chosen to bring six trial glasses near their measured densities. So fast a quench leaves more disorder than a real glass has, and the composition may really crystallise or unmix. VASP then calculated the cells in r²SCAN+rVV10 at one k-point, without spin. A cell counts as relaxed if no force is over 0.15 eV/Å. A learned potential proposes how the ions follow a strain or a field, and directions in which it slides are pinned. That can leave one cell's modulus a fifth too high. The moduli are Voigt's averages, an upper bound. Neighbours are counted within 0.4 Å of the sum of their covalent radii but not across four-membered rings, and their means are over the atoms. The mean bond length averages each kind of bond's median. The formation energy is from the elements' crystals and molecules, whose runs had their own cutoff and k-meshes, with no correction. The electrons' responses are plain r²SCAN's. The spectrum is of independent electrons on a finer mesh, with the empty bands raised by HSE06's shift. Tauc's line is fitted where α is 100,000 to 400,000 per cm. The index is at 1550 nm, from that spectrum alone. The index leaves out the defects' absorption, below the Tauc gap or under 0.25 eV in r²SCAN. A nearly gapless cell's index can be a fifth from the others'.", "check_against_measurements": {"summary": "Against measurements on chalcogenide films and glasses, this method's mean error, and its root-mean-square error in a change, were: density 3% low and 4% (32 cases, and 1 with no value); Young's modulus 14% low and 20% (32 cases); index 7% high and 11% (18 cases); dielectric constant κ 4% high and 24% (8 cases, and 2 with no value); Tauc gap 22% low and 29% (27 cases). Over amorphous materials of all sorts, they were 1% high and 2% for 50 bond lengths, and 1% high and 13% for 53 coordination numbers. Between like materials the Tauc gap did no better than predicting no change. There were too few cases to judge dielectric constant κ. No formation energy or thermal conductivity was compared.", "properties": {"density": {"bar": "met", "least_change_taken_as_resolved": "10%"}, "Young's modulus": {"bar": "missed, with an error in a change of 20%, against a bar of 13% and 44% for predicting no change", "least_change_taken_as_resolved": "22%"}, "refractive index": {"bar": "missed, with an error in a change of 11%, against a bar of 3.5% and 22% for predicting no change", "least_change_taken_as_resolved": "13%"}, "mean bond length": {"bar": "missed, with an error in a change of 2.7% among films, against a bar of 2% and 22% for predicting no change", "least_change_taken_as_resolved": "4%"}, "mean coordination number": {"bar": "missed, with an error in a change of 13% (15% among films), against a bar of 10% and 69% for predicting no change", "least_change_taken_as_resolved": "17%"}}, "failed": {"Tauc gap, between like materials": "an error in a change of 29%, against a bar of 9% and 24% for predicting no change"}}, "atoms_in_the_cell": {"Ga": 24, "Se": 76}, "density_g_per_cm3": 4.476, "youngs_modulus_gpa": 20.464, "mean_coordination": 2.68, "mean_bond_length_angstrom": 2.411, "formation_energy_ev_per_atom": -0.3, "bulk_modulus_gpa": 14.56, "shear_modulus_gpa": 8.084, "failures": [], "structure_from_the_learned_potential": {"cubic_cell_side_angstrom": 14.169, "positions_angstrom": {"Ga": [[1.366, 11.594, 3.284], [5.136, 0.301, 6.236], [3.313, 11.058, 6.899], [7.583, 11.734, 12.21], [13.844, 11.897, 6.125], [6.883, 10.923, 6.403], [0.169, 9.748, 10.589], [7.606, 6.693, 4.444], [2.093, 7.95, 8.191], [8.688, 13.415, 6.431], [3.811, 7.725, 1.027], [3.494, 4.662, 0.05], [11.177, 7.751, 9.904], [6.705, 9.368, 1.003], [13.594, 6.092, 10.191], [10.014, 11.012, 0.841], [12.524, 9.893, 3.309], [6.145, 13.46, 9.74], [4.412, 5.679, 3.465], [2.752, 7.685, 11.834], [9.088, 8.35, 12.455], [10.869, 11.418, 11.395], [10.928, 5.026, 12.624], [9.999, 7.161, 1.558]], "Se": [[0.31, 9.576, 8.261], [12.252, 6.524, 8.231], [13.502, 9.327, 1.219], [12.635, 2.732, 4.77], [6.074, 4.329, 9.557], [12.67, 4.158, 11.247], [1.543, 10.415, 5.425], [2.292, 2.707, 6.68], [7.757, 3.708, 14.032], [8.681, 7.883, 6.171], [6.568, 8.637, 7.009], [2.092, 9.971, 11.9], [9.382, 13.179, 11.707], [2.688, 13.467, 2.687], [9.69, 2.969, 12.938], [12.925, 8.667, 5.333], [10.353, 2.264, 4.673], [7.312, 1.154, 6.009], [10.188, 0.158, 3.698], [2.01, 6.628, 13.971], [1.042, 2.31, 12.667], [11.57, 6.887, 4.688], [3.243, 4.723, 7.287], [4.648, 9.608, 14.079], [11.507, 12.848, 0.791], [4.039, 8.205, 3.481], [2.683, 3.111, 1.654], [6.087, 0.547, 14.063], [13.509, 5.992, 3.585], [4.175, 0.264, 8.57], [12.965, 8.027, 11.581], [7.859, 9.613, 10.789], [6.29, 1.061, 2.112], [9.639, 3.597, 9.078], [0.689, 0.918, 10.845], [4.209, 3.467, 12.282], [9.216, 5.552, 3.115], [10.049, 0.436, 1.335], [12.72, 4.017, 2.765], [8.63, 11.533, 4.965], [2.34, 12.772, 8.458], [6.355, 8.814, 3.41], [9.172, 1.329, 9.308], [7.769, 4.388, 7.917], [0.401, 13.01, 11.989], [5.418, 6.616, 9.435], [13.169, 1.995, 13.824], [5.329, 5.775, 1.198], [3.666, 1.773, 5.014], [7.974, 7.485, 0.163], [2.219, 4.728, 3.315], [11.747, 11.504, 7.263], [7.684, 11.532, 0.545], [4.003, 1.336, 13.298], [0.684, 13.865, 7.174], [13.062, 11.978, 10.436], [5.96, 5.127, 5.105], [5.367, 12.244, 11.605], [1.546, 10.058, 1.468], [9.956, 9.947, 9.541], [1.978, 6.468, 6.262], [7.786, 3.054, 2.073], [10.158, 9.418, 2.678], [1.884, 6.268, 10.028], [1.212, 13.5, 0.862], [4.91, 12.112, 5.464], [11.045, 13.77, 7.053], [9.505, 6.44, 11.104], [7.662, 12.219, 8.377], [4.027, 9.427, 8.425], [5.196, 7.436, 11.624], [11.792, 6.276, 0.309], [13.994, 1.109, 1.641], [13.209, 12.236, 3.773], [7.064, 1.442, 10.395], [10.934, 9.753, 13.159]]}}, "structure_relaxed_by_dft": {"cubic_cell_side_angstrom": 14.174, "positions_angstrom": {"Ga": [[1.308, 11.503, 3.417], [5.209, 0.398, 6.213], [3.384, 11.153, 6.906], [7.597, 11.713, 12.162], [13.893, 11.849, 6.263], [6.976, 10.979, 6.334], [0.233, 9.842, 10.608], [7.636, 6.685, 4.383], [2.194, 7.991, 8.151], [8.78, 13.484, 6.37], [3.866, 7.694, 0.982], [3.335, 4.691, 14.157], [11.262, 7.747, 10.001], [6.694, 9.342, 0.99], [13.859, 6.273, 10.224], [9.961, 10.952, 0.871], [12.348, 9.822, 3.588], [6.236, 13.486, 9.671], [4.438, 5.627, 3.405], [2.872, 7.843, 11.834], [9.134, 8.331, 12.459], [10.901, 11.38, 11.404], [11.028, 4.945, 12.541], [9.947, 7.089, 1.494]], "Se": [[0.274, 9.452, 8.302], [12.377, 6.486, 8.323], [13.595, 8.797, 1.722], [13.256, 2.885, 4.118], [6.008, 4.347, 9.577], [12.748, 4.258, 10.958], [1.561, 10.354, 5.53], [2.304, 2.715, 6.66], [7.903, 3.573, 13.823], [8.751, 7.924, 6.057], [6.665, 8.709, 6.988], [2.171, 10.129, 11.87], [9.422, 13.149, 11.717], [2.8, 13.199, 2.699], [9.96, 2.824, 12.892], [12.611, 8.609, 5.647], [10.996, 2.441, 4.642], [7.407, 1.205, 5.898], [10.514, 0.297, 3.913], [1.978, 6.762, 13.928], [0.299, 2.437, 13.077], [11.413, 6.752, 4.822], [3.263, 4.754, 7.249], [4.638, 9.637, 14.091], [11.457, 12.771, 0.882], [4.04, 8.164, 3.453], [2.428, 3.212, 1.616], [5.557, 0.492, 13.909], [13.346, 6.242, 3.525], [4.296, 0.386, 8.554], [13.078, 8.075, 11.648], [7.887, 9.551, 10.778], [6.153, 1.003, 1.886], [9.652, 3.618, 8.986], [13.924, 1.207, 11.165], [3.772, 3.493, 12.141], [9.243, 5.474, 3.06], [10.045, 0.348, 1.55], [12.794, 4.345, 2.232], [8.705, 11.629, 4.859], [2.417, 12.87, 8.484], [6.352, 8.812, 3.392], [9.227, 1.333, 9.352], [7.683, 4.331, 7.94], [0.382, 13.215, 11.946], [5.531, 6.68, 9.476], [12.739, 1.686, 0.395], [5.288, 5.69, 1.087], [3.66, 1.78, 4.974], [7.94, 7.435, 0.107], [2.185, 4.824, 3.328], [11.734, 11.53, 7.319], [7.66, 11.514, 0.517], [3.448, 1.408, 13.203], [0.658, 13.868, 7.267], [13.083, 12.028, 10.435], [6.011, 5.106, 5.05], [5.398, 12.231, 11.494], [1.332, 10.035, 1.496], [9.999, 9.897, 9.558], [1.987, 6.51, 6.236], [7.68, 2.958, 1.859], [10.088, 9.311, 2.677], [2.092, 6.347, 10.029], [1.399, 13.315, 0.807], [4.967, 12.187, 5.442], [11.141, 13.809, 7.087], [9.577, 6.387, 11.118], [7.784, 12.252, 8.324], [4.097, 9.482, 8.407], [5.289, 7.537, 11.668], [11.807, 6.298, 0.2], [14.153, 0.701, 1.988], [13.149, 12.125, 3.873], [7.152, 1.429, 10.447], [10.984, 9.738, 13.206]]}}, "run_times": ["melt and quench on a learned NEP in LAMMPS, and an anneal on PET-MAD-S 1.6, 6 runs (100 atoms): 703 to 1,238 s each on 4 vCPUs (AMD EPYC, Intel Xeon).", "r²SCAN+rVV10 relaxation in VASP, 6 runs (100 atoms): 1,036 to 2,419 s each on 16 vCPUs (AMD EPYC, Intel Xeon).", "a step, with no result, 4 runs: 77 to 114 s each on 16 vCPUs (AMD EPYC, Intel Xeon).", "r²SCAN+rVV10 elastic constants in VASP, 5 runs (100 atoms): 776 to 1,651 s each on 16 vCPUs (AMD EPYC, Intel Xeon).", "HSE06 levels in VASP, 4 runs (100 atoms): 168 to 1,018 s each on 16 vCPUs (AMD EPYC, Intel Xeon).", "r²SCAN optical spectrum in VASP, 4 runs (100 atoms): 503 to 793 s each on 16 vCPUs (AMD EPYC, Intel Xeon).", "r²SCAN+rVV10 elastic constants in VASP, with no result: 343 s on 16 vCPUs (AMD EPYC)."]}